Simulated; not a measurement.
{"formula": "KGd(CO3)2", "space_group": "C2/c", "property": "magnetic ordering temperature, exchange couplings and magnons", "method": {"name": "r²SCAN fit to collinear orders' energies, with a classical Monte Carlo", "program": "The DFT code and UppASD 6.0.2", "known_error": "Our tests had too few crystals with such spins to give its error."}, "notes": ["These values belong to the calculated collinear order, which may well not be the real one, and another order would have others.", "The couplings are from the energies of collinear orders, with the relaxed crystal held. 14 runs were made, in cells of up to 40 atoms. The k-meshes have 20 to 45 points.", "The magnons are from linear spin-wave theory without anisotropy.", "The Curie–Weiss temperature is much rougher than an ordering temperature, and can have the wrong sign where couplings compete.", "A coupling's neighbours are the number of such pairs that an atom of its first site has, on average.", "With the same couplings, quantum spins S would have mean-field and Curie–Weiss temperatures (S + 1)/S times as large as these classical ones.", "The model leaves out the spins' dipolar energy, which matters where they order at a few kelvin.", "The remaining notes are on the crystal's structure and ground state.", "The gap in r²SCAN is typically 20 to 30% too narrow, by our tests.", "r²SCAN can choose the wrong magnetic order, or give one to a crystal that really has none."], "caution": "The crystal's structure or ground state is in some doubt; see the notes after the results.", "structure": {"cell": {"a": 8.458, "b": 9.683, "c": 6.962, "beta": 110.51}, "sites": [["K", "4e", 0, 0.1261, 0.25], ["Gd", "4e", 0, 0.5967, 0.25], ["C", "8f", 0.233, 0.3777, 0.2598], ["O", "8f", 0.0879, 0.3834, 0.1094], ["O", "8f", 0.173, 0.2277, 0.7151], ["O", "8f", 0.229, 0.0192, 0.6171]], "relaxed_in": "r²SCAN", "starting_structure": "a calculated one from the Materials Project"}, "values": {"neel_temperature_K": 0.45, "mean_field_temperature_K": 0.96, "curie_weiss_temperature_K": -1.2, "model_keeps_the_order": true, "magnon_bandwidth_meV": 0.078, "fastest_magnon_speed_km_per_s": 0.039, "slowest_magnon_speed_km_per_s": 0.02, "mean_spins_with_what_they_induce_μB": {"Gd": 7.0}, "chief_couplings": [{"pair": "Gd–Gd", "distance_Å": 3.95, "neighbours": 2, "spins": "opposed", "J_meV": -0.1}, {"pair": "Gd–Gd", "distance_Å": 5.34, "neighbours": 2, "spins": "opposed", "J_meV": -0.04}, {"pair": "Gd–Gd", "distance_Å": 6.43, "neighbours": 4, "spins": "parallel", "J_meV": -0.01}, {"pair": "Gd–Gd", "distance_Å": 6.96, "neighbours": 2, "spins": "parallel", "J_meV": 0.0}]}, "ground_state": {"method": "r²SCAN", "program": "dft", "energy_above_hull_meV_per_atom": 0, "magnetic_order": "antiferromagnetic", "kind_of_order_is_decided_in_this_method": false}, "notes_on_the_results": {"notes": ["They are fitted to E = −Σ J e·e over pairs of unit vectors, so a positive J favours parallel spins. There are 5 couplings, out to 7.0 Å, which take in those of longer bonds. Of the couplings, 1 is too small to tell from none, and taken as none. The fit misses the energies by 0.00 meV per spin, where those energies span 0.28 meV per spin.", "All of one atom's couplings add up to: Gd +0.25 meV. In such a sum each counts as positive where it favours this order. In the model, parallel spins lie 0.28 meV per spin above this order, with the structure held.", "In the model this order is stable against every small turn, so no spiral, canting or other order lies lower.", "The remaining notes are on the crystal's structure and ground state.", "The magnetic order is undecided, since the lowest states are too close to rank with confidence."]}, "run_times": {"this_property": ["r²SCAN single point, 2 runs (20 atoms, 45 k-points, spin-polarised): 21 to 30 s each on 4 vCPUs (AMD EPYC).", "r²SCAN single point, 12 runs (40 atoms, spin-polarised): from 12 s to 26 s (both of those: 20 k-points) on 16 vCPUs, summing to 3.4 min.", "UppASD, classical Heisenberg Monte Carlo temperature scan with the model's ground state and spin waves (2 spins and 10 couplings per cell, supercells of some thousands of spins): 13 s on 16 vCPUs (Intel Xeon).", "Together these used 62 vCPU-minutes."]}}